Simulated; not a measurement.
{"step": "SiClI* → SiI* + Cl*", "face": "TaSi₂(10-12)", "about": "Part of a network of reactions for the thermal atomic layer deposition of TaSi2 on itself. The slab was cut from the crystal at rev-vdW-DF2's lattice (a = 4.800, c = 6.586 Å), and is 7.6 Å thick, with its lowest 52% of atoms held and Si outermost. In rev-vdW-DF2 it had the lowest surface energy of 24 endings of 6 low-index faces that aren't polar, each in its smallest cell, at chemical potentials midway between those of the film's equilibria with its two neighbouring solids. In rev-vdW-DF2's tests of this slab with Cl, CO and an adatom, a finer k-mesh than the energies' moved an energy of adsorption by up to 0.009 eV (0.6%), a wider cell (where the site was the same) by 0.01 eV (0.7%), and more held layers by 0.06 eV (3.8%), where the percentages are of those energies' mean size.", "method": "Plane-wave PAW DFT in our DFT code. rev-vdW-DF2 made the structures and vibrations, from starts that learned potentials proposed, and r²SCAN+rVV10, optB88-vdW and RPBE are single points on those structures. optB88-vdW is close kin to rev-vdW-DF2, so their agreement shows little, and RPBE has no dispersion, so it binds large fragments too weakly. A star marks what is adsorbed. Each fragment is alone in its cell on a clean face, where a film that grows is crowded and rough. Energies are electronic, with no zero-point energy unless they say so. The slab is Ta27Si60, with its lowest 45 atoms held, in a cell of 1.53 nm² by 25 Å, with a dipole correction. Its k-mesh is 2×2 shifted for structures and 3×3 shifted for energies, which are extrapolated from a Gaussian smearing of 0.2 eV. Each energy had a search for lower electronic states. rev-vdW-DF2's also tested for a magnet, and the other methods have spin only where it found one. Wavenumbers are with the slab held still, so by the reduced mass the stretch of a bond to one of its atoms is too low, by up to about half where that atom is much the lighter. Reactants and products are each at their lowest found, and apart, from runs that aren't among those timed here. Atoms count as bonded within 1.22 times the sum of their covalent radii plus 0.1 Å, and hollows of different stacking aren't told apart.", "search": "The learned potential PET-MAD began 18 scans and 40 guesses with the bonds half made, and refined the lowest, which it also tried at 24 other places. Another learned potential climbed from 32 copies of the lowest tops. DFT tried 3 of the lowest paths, and a lower one may exist. Moves between sites and conformers are taken to be faster than the step. One calculator jumped between all these structures, which is the likely cause of any warning on its trajectory's energy.", "known_errors": ["Against 15 barriers of small molecules on Ru, Rh, Ir and NiAl, derived from measurements (three are those of functionals that match molecular beams, one of them RPBE), the mean absolute error was 0.41 eV (46% of the mean size) in rev-vdW-DF2, 0.50 (55%) in r²SCAN+rVV10, 0.35 (39%) in optB88-vdW and 0.16 (18%) in RPBE. On average rev-vdW-DF2 put the 7 from the gas 0.56 eV (77%) too low, the 5 splittings on the surface 0.29 eV (31%) too low and the 3 recombinations 0.28 eV (22%) too high. In rev-vdW-DF2, 29 differences between them of over 0.2 eV (0.87 on average) were 58% off, and 86% had the right sign. So rev-vdW-DF2 missed our pass mark (0.2 eV and 25%, with differences under 50% off and 85% right in sign). RPBE met it. Trends between faces are barely tested. No measured case had a halogen, a precursor or a large ligand, or was on Mo or a silicide.", "A random 162 steps were searched again on PET-MAD alone, about three times as hard and from another seed. In rev-vdW-DF2 its top was over 0.1 eV lower (about 14% of a typical barrier) in 24, and that much higher in 11. Only 10 of the lower ones were converged saddles that lead to the products, and those were at most 0.5 eV lower.", "As a test of the program alone, VASP made r²SCAN+rVV10 single points on the same structures for 1099 steps of smaller fragments without spin. Its barriers differed from our DFT code's by a mean 0.004 eV (0.6% of their mean size), and by at most 0.03."], "outcome": "The top is a saddle that was converged on DFT's forces, with a negative curvature along its mode. DFT relaxations from its two sides gave the structures before and after it. Those could stop at 0.05 eV/Å, so either may be a shelf and no true minimum.", "top_above_the_reactants_eV": {"r²SCAN+rVV10": 0.44, "optB88-vdW": 0.36, "RPBE": 0.41}, "reaction_energy_eV": {"rev-vdW-DF2": -0.76, "r²SCAN+rVV10": -0.86, "optB88-vdW": -0.7, "RPBE": -0.68, "range": "0.18 eV, 24% of their mean size (0.16 eV without RPBE)", "signs": "agree"}, "rates": {"about": "By transition-state theory, at kT/h over the highest in free energy of the top and the two sides, with no tunnelling, diffusion or count of equivalent paths. Where two fragments meet, a constant is per site, and is to be multiplied by both coverages. The adsorbate's atoms vibrate harmonically on a rigid slab, with imaginary modes and those under 50 cm⁻¹ raised to that, which understates the entropy of what is loosely bound.", "°C": [200, 300, 400], "forward": {"rev-vdW-DF2_zero_point_change_to_the_top_eV": -0.01, "rev-vdW-DF2_prefactor_over_the_top_at_300_°C_per_s": "2.6e+12", "log10_rate_constant_per_s": {"rev-vdW-DF2": [8.5, 9.2, 9.7], "r²SCAN+rVV10": [7.9, 8.7, 9.2], "optB88-vdW": [8.7, 9.4, 9.9], "RPBE": [8.2, 9.0, 9.5], "range": [0.8, 0.7, 0.7], "range_without_RPBE": [0.8, 0.7, 0.7]}}, "backward": {"rev-vdW-DF2_zero_point_change_to_the_top_eV": -0.02, "rev-vdW-DF2_prefactor_over_the_top_at_300_°C_per_s": "1.1e+13", "log10_rate_constant_per_s": {"rev-vdW-DF2": [1.2, 3.3, 4.7], "r²SCAN+rVV10": [-0.6, 1.8, 3.5], "optB88-vdW": [2.0, 3.9, 5.3], "RPBE": [1.7, 3.7, 5.1], "range": [2.6, 2.1, 1.8], "range_without_RPBE": [2.6, 2.1, 1.8]}}}, "in_rev-vdW-DF2": {"apart": {"SiClI*": "Si to 1 Si and 1 Ta; I to 1 Ta", "Cl*": "Cl to 1 Si and 1 Ta", "SiI*": "Si to 2 Si and 2 Ta"}, "along_the_path": {"before": {"eV_against_the_top_on_the_structures_mesh": -0.22, "parting_Cl1–Si2_Å": 2.21, "bonded": "Cl to 1 Ta; Si to 1 Si and 1 Ta"}, "top": {"eV_against_the_top_on_the_structures_mesh": 0.0, "parting_Cl1–Si2_Å": 2.75, "bonded": "Cl to 1 Si and 1 Ta; Si to 2 Si and 1 Ta"}, "after": {"eV_against_the_top_on_the_structures_mesh": -0.54, "parting_Cl1–Si2_Å": 4.02, "bonded": "Cl to 1 Si and 1 Ta; Si to 2 Si and 1 Ta"}}, "at_the_top": {"bonds_to_the_slab_Å": {"Cl1–Ta(s)": [2.59], "Cl1–Si(s)": [2.63], "Si2–Si(s)": [2.4, 2.91], "Si2–Ta(s)": [2.49]}, "own_bonds_Å": {"Si2–I3": 2.46}, "bader_charge_e": -0.59, "bader_charges_e": {"Cl1": -0.6, "Si2": 0.41, "I3": -0.4}, "work_function_eV": {"clean": 4.94, "with_it": 4.89}, "d_band_centre_of_the_bonded_atoms_when_clean_eV": 0.62, "largest_move_of_a_slab_atom_Å": 0.17, "wavenumbers_cm-1": "146i 18 21 70 103 112 193 210 435", "structure_Å": "Cl1 0.00 0.00 1.63; Si2 0.05 2.72 1.21; I3 -0.32 3.71 3.43; Ta(s) 1.04 -0.23 -0.74; Si(s) -1.28 -1.49 -0.13; Ta(s) -0.35 2.68 -1.25; Si(s) 0.48 5.12 -0.38; Si(s) 2.07 2.15 0.05"}}, "run_times": ["a search for a fragment's poses with the learned potential PET-MAD (90 atoms): 542 s on 16 vCPUs (AMD EPYC).", "a search for a step's saddles with the learned potential PET-MAD (90 atoms): 1,003 s on 16 vCPUs (AMD EPYC).", "rev-vdW-DF2 search for a saddle and its ends in our DFT code, with the learned potential PET-MAD choosing the steps, 2 runs (90 atoms): 270 to 1,322 s each on 16 vCPUs (AMD EPYC).", "rev-vdW-DF2 relaxation of a slab in our DFT code (87 atoms): 36 s on 16 vCPUs (AMD EPYC).", "rev-vdW-DF2 single point on a slab in our DFT code, with a search for lower electronic states, 3 runs (87 to 90 atoms): 24 to 434 s each on 16 vCPUs (AMD EPYC).", "r²SCAN+rVV10 single point on a slab in our DFT code, with a search for lower electronic states, 2 runs (87 to 90 atoms): 135 to 288 s each on 16 vCPUs (AMD EPYC).", "optB88-vdW single point on a slab in our DFT code, with a search for lower electronic states, 2 runs (87 to 90 atoms): 43 to 113 s each on 16 vCPUs (AMD EPYC).", "RPBE single point on a slab in our DFT code, with a search for lower electronic states, 2 runs (87 to 90 atoms): 48 to 91 s each on 16 vCPUs (AMD EPYC).", "searches for saddles and their ends with a learned potential, and not DFT (90 atoms): 26 s on one shared H100.", "rev-vdW-DF2 force constants of an adsorbate by finite differences in our DFT code (90 atoms): 486 s on 16 vCPUs (AMD EPYC)."]}